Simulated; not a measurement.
{"formula": "YbAs", "space_group": "Fm-3m", "property": "the f ion's valence, multiplet and levels, and the gap that they leave", "method": {"name": "the Hubbard-I limit, starting from the crystal as relaxed in r²SCAN", "program": "Elk 10.2.4; Quantum ESPRESSO 7.5 for the free ion's tabulated level and orbital", "run_in": "PBEsol", "as_run": ["Hubbard-I limit, from all-electron PBEsol without spin in Elk, with Yb's 4f electrons held in its core. The model omits their mixing with the bands, and their crystal field. The count is changed on every Yb at once, so a dilute one's levels may differ."], "by_quantity": ["band gap: PBEsol with Hubbard-I f levels", "effective moment of the f ion: the free ion's multiplets, at 300 K", "position of the lowest empty 4f level, valence of the f ion: Hubbard-I limit"], "in_general": "All-electron PBEsol holds the f electrons in the core. Half an electron more or fewer gives the energy to gain or lose one. The free ion's multiplets are added, scaled to the lanthanides' measured spectra and ionisation energies (NIST). Mixing, crystal field and relaxation are left out. The loss energy is within 0.4 eV of EuO's and Ce₂O₃'s measured gaps, the gain energy 1 eV under Eu₂O₃'s (arXiv:1203.6771, cond-mat/0503667). Elk gives the crystal's levels, Quantum ESPRESSO the free ion's level and orbital, and TRIQS its multiplets. Our own scripts integrate the orbital's repulsion, add these up and choose the valence.", "caveats": ["The f level, and any gap that it sets, moves by about 0.3 eV with the size of the sphere in which the f electrons are held."]}, "notes": ["Hubbard-I limit, from all-electron PBEsol without spin in Elk, with Yb's 4f electrons held in its core. The model omits their mixing with the bands, and their crystal field. The count is changed on every Yb at once, so a dilute one's levels may differ."], "values": {"f_ion's_valence_in_the_Hubbard-I_limit": 3, "energy_to_lift_an_f_electron_into_the_empty_bands_in_the_Hubbard-I_limit_in_eV": 6.7, "energy_to_bring_an_electron_from_the_filled_bands_into_the_f_shell_in_the_Hubbard-I_limit_in_eV": 1.3, "gap_in_the_Hubbard-I_limit_where_it_is_zero_or_a_4f_level_sets_it_in_eV": 0, "PBEsol_gap_of_the_bands_other_than_f_at_the_valence_in_the_Hubbard-I_limit_in_eV": 0, "free_f_ion's_effective_moment_at_300_K_in_μB": 4.5}, "structure": {"cell": {"a": 5.777}, "sites": [["Yb", "4a", 0, 0, 0], ["As", "4b", 0.5, 0.5, 0.5]], "relaxed_in": "r²SCAN", "starting_structure": "a measured one from the Crystallography Open Database"}, "notes_on_the_results": {"notes": ["Yb is trivalent here, with thirteen 4f electrons. For each Yb, it would cost 6.7 eV to lift one into the empty bands and 1.3 eV to bring one in from the filled bands.", "With trivalent Yb, the other bands are metallic in PBEsol, and the 4f levels lie those distances below and above the Fermi level.", "Before rounding, the two costs add up to 8.0 eV. Of that, −1.4 eV comes from Hund's rules and spin–orbit coupling. The other 9.4 eV is mostly the screened repulsion U between evenly spread 4f electrons, and partly the Fermi level's shift as the other bands fill or empty.", "The free ion's ground multiplet is ²F7/2, with g = 1.14 and a saturated moment of 4.0 μB, and the next lies 1.3 eV higher. Its effective moment at 300 K is 4.5 μB.", "Leaving the ion in an excited multiplet gives further strong peaks, which cost up to 4.6 eV more in photoemission."]}, "run_times": {"this_calculation": ["Elk, PBEsol all-electron ground state with f electrons in the core, 3 runs (2 atoms): 12 to 16 s each on 4 vCPUs (Intel Xeon), summing to 42 s."]}}